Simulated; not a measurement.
{"material": "amorphous Nb₀.₇Hf₀.₃O₂.₃₅ on GaN", "family": "amorphous insulators on GaN and silicon carbide", "design": {"channel": "GaN", "host": "Nb", "guest": "Hf", "share": 0.3, "nitrogen": 0}, "what": "one cell of amorphous Nb₀.₇Hf₀.₃O₂.₃₅", "formula": "Hf9Nb20O68", "method": "Quenched from the melt with the learned potential PET-MAD, which also gave the vibrations, and relaxed with its cell in r²SCAN (our DFT code). The gap with vibrations is from one snapshot, so its difference from the gap at rest is noisy. A gap is at Γ. It passes over one filled level for every 20 anions, and up to as many empty ones that are spread over fewer than ten atoms. Our DFT code is version 0.2.0, and VASP is version 6.6.1, in our patched build r10. PET-MAD gives forces in two ways, as the gradient of its energy and by a quicker direct prediction, which needn't agree with it. This cell was quenched with the gradient, and the glasses in the method's own check against measurements with the direct forces. The optical permittivity is from r²SCAN in VASP.", "check_against_measurements": {"summary": "Barriers for holes were compared with 18 photoemission values from three groups, mostly of simple oxides on GaN. A change of insulator within one group's values was 0.63 eV off, against 1.03 eV for predicting no change, but among the metal oxides alone it was hardly better than predicting no change. Barriers for electrons failed the same check (1.6 eV off, no better than no change), and oxynitrides, the interface's own dipole and the other properties are unchecked.", "properties": {"barrier for holes": {"bar": "missed, with an error in a change of 0.63 eV, where 0.5 was allowed and predicting no change gives 1.03", "least_change_taken_as_resolved": "0.65 eV"}}, "failed": {"barrier for electrons": "an error in a change of 1.63 eV, against a bar of 0.50 and 1.60 for predicting no change"}}, "known_limit": "Against 12 measured cases on GaN and SiC, ten of this method's conduction edges were within about 0.8 eV, as often high as low. MgO's was about 3 eV too low, and that of an oxide of Al and Ti 1.5 eV too high. So a change in the barrier for electrons between insulators was no better than predicting none.", "caveats": ["By our own rule, a cell is partly crystallised if its cations' strongest Bragg peak is over half a perfect crystal's. Glassy ones have 0.15 to 0.4 of it, and some lie between.", "The hybrid's gaps of these glasses can miss those of real films by about 2 eV either way. Silica's is 9.9 eV against a measured 8.9 (Afanas'ev and Stesmans, 2000), and MgO's barriers on GaN are 2.3 eV for holes and 0.1 for electrons, against a measured 1.2 and 2.8 (Supardan and colleagues, 2019)."], "quench_ps": 14.1, "partly_crystallised": false, "density_g_cm3": 4.945, "optical_permittivity_zz": 3.862, "gap_ev": {"r2scan": 3.662, "hse06": 4.72, "dielectric_dependent_pbe0": 5.569, "dielectric_dependent_pbe0_with_vibrations": 5.302}, "cations": {"Hf": {"anions_around": 5.667, "median_bond_angstrom": 2.056}, "Nb": {"anions_around": 5.35, "median_bond_angstrom": 1.925}}, "largest_force_left_ev_angstrom": 0.052, "structure_from_learned_potential": {"lattice_angstrom": [[11.517, 0.0, 0.0], [0.0, 11.517, 0.0], [0.0, 0.0, 11.517]], "sites_fractional": [["O", 0.4011, 0.4402, 0.9828], ["Nb", 0.7014, 0.5902, 0.4747], ["O", 0.2914, 0.6301, 0.6969], ["O", 0.2314, 0.2456, 0.837], ["Nb", 0.837, 0.775, 0.2648], ["O", 0.6098, 0.0935, 0.2224], ["O", 0.4672, 0.3959, 0.7767], ["Nb", 0.2105, 0.3223, 0.1681], ["O", 0.5157, 0.1888, 0.9451], ["O", 0.2757, 0.78, 0.2811], ["Nb", 0.0786, 0.2795, 0.8062], ["O", 0.3377, 0.9688, 0.3905], ["O", 0.3586, 0.7805, 0.5247], ["O", 0.1336, 0.0363, 0.2791], ["O", 0.3274, 0.4224, 0.2361], ["Hf", 0.0217, 0.4971, 0.9771], ["Nb", 0.4731, 0.4536, 0.297], ["Nb", 0.3617, 0.9768, 0.5739], ["O", 0.7332, 0.3334, 0.1822], ["Nb", 0.2092, 0.3368, 0.4881], ["O", 0.1882, 0.9622, 0.5703], ["O", 0.0361, 0.1337, 0.7529], ["O", 0.8355, 0.7365, 0.7359], ["Hf", 0.5061, 0.5356, 0.8894], ["O", 0.1434, 0.4414, 0.0918], ["O", 0.7681, 0.2119, 0.9814], ["O", 0.8951, 0.8975, 0.1213], ["O", 0.1696, 0.8859, 0.0988], ["O", 0.9406, 0.8158, 0.9318], ["O", 0.0262, 0.3745, 0.6752], ["O", 0.0506, 0.6605, 0.681], ["O", 0.4188, 0.6885, 0.8928], ["Hf", 0.1554, 0.5203, 0.676], ["O", 0.1309, 0.4652, 0.8417], ["O", 0.0007, 0.7604, 0.242], ["O", 0.5234, 0.9462, 0.5434], ["O", 0.693, 0.8519, 0.1593], ["O", 0.1605, 0.7914, 0.8395], ["O", 0.8628, 0.1705, 0.2515], ["O", 0.5374, 0.5031, 0.1603], ["Nb", 0.3105, 0.7573, 0.7911], ["Hf", 0.3795, 0.2888, 0.9175], ["Hf", 0.0239, 0.1693, 0.3271], ["O", 0.81, 0.5092, 0.5629], ["O", 0.0715, 0.6537, 0.0299], ["O", 0.825, 0.6716, 0.3899], ["O", 0.8886, 0.448, 0.0895], ["O", 0.6512, 0.7448, 0.5159], ["Nb", 0.9929, 0.7852, 0.7664], ["Nb", 0.6596, 0.1169, 0.9132], ["O", 0.6692, 0.5209, 0.3332], ["O", 0.1944, 0.2628, 0.3325], ["O", 0.3712, 0.1219, 0.6116], ["O", 0.5654, 0.258, 0.5945], ["O", 0.888, 0.5433, 0.8678], ["O", 0.3942, 0.9761, 0.1521], ["O", 0.7916, 0.9983, 0.8973], ["Nb", 0.6752, 0.9133, 0.4942], ["Hf", 0.8829, 0.2744, 0.0993], ["O", 0.9921, 0.3053, 0.9407], ["O", 0.7055, 0.7547, 0.9319], ["O", 0.7523, 0.9871, 0.6124], ["Hf", 0.6952, 0.2205, 0.3165], ["O", 0.9963, 0.313, 0.4236], ["O", 0.6695, 0.0885, 0.4427], ["O", 0.3736, 0.3672, 0.4555], ["O", 0.9927, 0.917, 0.6818], ["Hf", 0.8953, 0.3577, 0.5512], ["O", 0.7558, 0.285, 0.4675], ["O", 0.5481, 0.3137, 0.3225], ["O", 0.9741, 0.0698, 0.4719], ["O", 0.8392, 0.2266, 0.6546], ["O", 0.2974, 0.2354, 0.068], ["O", 0.3658, 0.895, 0.7282], ["Nb", 0.4062, 0.7638, 0.381], ["O", 0.5344, 0.8592, 0.3173], ["Nb", 0.065, 0.0564, 0.6015], ["O", 0.5549, 0.4977, 0.5483], ["Nb", 0.0386, 0.8004, 0.0833], ["O", 0.6114, 0.9762, 0.0097], ["O", 0.2823, 0.3884, 0.6422], ["O", 0.4451, 0.6077, 0.368], ["O", 0.7822, 0.8952, 0.3678], ["Nb", 0.5585, 0.9555, 0.1773], ["Nb", 0.7047, 0.1587, 0.5959], ["Nb", 0.2601, 0.9441, 0.2479], ["Nb", 0.7743, 0.8826, 0.0037], ["O", 0.1374, 0.4795, 0.5011], ["Hf", 0.714, 0.5048, 0.1415], ["O", 0.6619, 0.53, 0.9722], ["O", 0.6474, 0.1291, 0.7552], ["O", 0.1506, 0.1999, 0.5608], ["O", 0.6286, 0.5794, 0.7577], ["Nb", 0.4635, 0.381, 0.6045], ["O", 0.7925, 0.6574, 0.1592], ["Nb", 0.7568, 0.6307, 0.8354], ["O", 0.0504, 0.2441, 0.1634]]}, "structure_after_r2scan": {"lattice_angstrom": [[11.179, -0.19, 0.078], [-0.19, 11.675, 0.181], [0.078, 0.181, 11.718]], "sites_fractional": [["O", 0.4082, 0.4246, 0.0036], ["Nb", 0.7126, 0.5886, 0.4751], ["O", 0.2924, 0.624, 0.7008], ["O", 0.2255, 0.2501, 0.8449], ["Nb", 0.8457, 0.7833, 0.2565], ["O", 0.6029, 0.0879, 0.2222], ["O", 0.461, 0.4011, 0.793], ["Nb", 0.2097, 0.3277, 0.1703], ["O", 0.5064, 0.177, 0.9531], ["O", 0.2625, 0.7889, 0.2804], ["Nb", 0.071, 0.2893, 0.8102], ["O", 0.3299, 0.9751, 0.3872], ["O", 0.3181, 0.783, 0.5134], ["O", 0.1194, 0.036, 0.2666], ["O", 0.3143, 0.4319, 0.2525], ["Hf", 0.025, 0.5019, 0.9745], ["Nb", 0.4716, 0.4584, 0.3026], ["Nb", 0.3795, 0.9453, 0.56], ["O", 0.7304, 0.3408, 0.1917], ["Nb", 0.2141, 0.3436, 0.4777], ["O", 0.2292, 0.0037, 0.6064], ["O", 0.0278, 0.1459, 0.7486], ["O", 0.836, 0.7481, 0.7389], ["Hf", 0.5058, 0.5306, 0.9075], ["O", 0.1556, 0.438, 0.0747], ["O", 0.7557, 0.2239, 0.9869], ["O", 0.9152, 0.8987, 0.1154], ["O", 0.1822, 0.8909, 0.0892], ["O", 0.9467, 0.817, 0.9289], ["O", 0.0108, 0.3744, 0.674], ["O", 0.0531, 0.6664, 0.6789], ["O", 0.4152, 0.6756, 0.9046], ["Hf", 0.1446, 0.5201, 0.665], ["O", 0.1249, 0.4635, 0.8318], ["O", 0.011, 0.7572, 0.2316], ["O", 0.5167, 0.8711, 0.4683], ["O", 0.7103, 0.8768, 0.161], ["O", 0.1693, 0.7912, 0.8364], ["O", 0.8507, 0.1697, 0.253], ["O", 0.534, 0.5138, 0.1655], ["Nb", 0.3201, 0.7441, 0.7923], ["Hf", 0.3758, 0.282, 0.9313], ["Hf", 0.0153, 0.1657, 0.3266], ["O", 0.8187, 0.5007, 0.5544], ["O", 0.0836, 0.6528, 0.0254], ["O", 0.8292, 0.6706, 0.3761], ["O", 0.8898, 0.4553, 0.089], ["O", 0.6871, 0.7377, 0.5319], ["Nb", 0.0005, 0.7866, 0.7644], ["Nb", 0.657, 0.1175, 0.9158], ["O", 0.6625, 0.5187, 0.3387], ["O", 0.1881, 0.2595, 0.3358], ["O", 0.4891, 0.0556, 0.59], ["O", 0.5447, 0.2699, 0.6143], ["O", 0.8953, 0.5622, 0.8695], ["O", 0.3843, 0.0008, 0.1478], ["O", 0.8057, 0.0165, 0.9163], ["Nb", 0.6842, 0.9009, 0.4927], ["Hf", 0.8732, 0.2816, 0.1031], ["O", 0.9834, 0.309, 0.9434], ["O", 0.7038, 0.7642, 0.9351], ["O", 0.7226, 0.9785, 0.6198], ["Hf", 0.6792, 0.2165, 0.3153], ["O", 0.9828, 0.3002, 0.4268], ["O", 0.664, 0.0773, 0.441], ["O", 0.3827, 0.3767, 0.4647], ["O", 0.0139, 0.9206, 0.6803], ["Hf", 0.8793, 0.3391, 0.5506], ["O", 0.7253, 0.2816, 0.4678], ["O", 0.5311, 0.3116, 0.3105], ["O", 0.9982, 0.0685, 0.4805], ["O", 0.8171, 0.2026, 0.642], ["O", 0.2903, 0.2302, 0.0816], ["O", 0.3998, 0.8619, 0.7093], ["Nb", 0.3951, 0.7622, 0.3762], ["O", 0.5054, 0.8312, 0.2564], ["Nb", 0.0793, 0.0688, 0.614], ["O", 0.5602, 0.5123, 0.5595], ["Nb", 0.0522, 0.7992, 0.0737], ["O", 0.6045, 0.9684, 0.0], ["O", 0.2797, 0.4013, 0.6443], ["O", 0.4361, 0.6104, 0.3751], ["O", 0.7995, 0.891, 0.3748], ["Nb", 0.5484, 0.9578, 0.1597], ["Nb", 0.6664, 0.149, 0.5906], ["Nb", 0.2545, 0.9519, 0.246], ["Nb", 0.7836, 0.8876, 0.0055], ["O", 0.1356, 0.4791, 0.4948], ["Hf", 0.716, 0.5129, 0.15], ["O", 0.6684, 0.5367, 0.9826], ["O", 0.6398, 0.1265, 0.764], ["O", 0.1667, 0.2169, 0.5693], ["O", 0.6265, 0.5836, 0.7724], ["Nb", 0.4589, 0.4, 0.6227], ["O", 0.7881, 0.6715, 0.1557], ["Nb", 0.7563, 0.6425, 0.8448], ["O", 0.0433, 0.2586, 0.1716]]}, "run_times": ["r²SCAN and HSE06 on the channel's crystal in our DFT code (4 atoms): 11 s on 16 vCPUs (Intel Xeon).", "melt and quench of the insulator on the channel with PET-MAD, 10 runs (281 atoms): 1,244 to 2,333 s each on 16 vCPUs (AMD EPYC).", "r²SCAN relaxation of the stack in our DFT code, 10 runs (371 atoms): 464 to 2,233 s each on 16 vCPUs (AMD EPYC, Intel Xeon).", "melt, quench and vibrations of the glass with PET-MAD, on its energy's gradient, 6 runs (97 atoms): 3,056 to 4,097 s each on 4 vCPUs (AMD EPYC).", "r²SCAN relaxation of the glass in our DFT code, 6 runs (97 atoms): 85 to 609 s each on 16 vCPUs (AMD EPYC).", "levels of the glass in our DFT code, once with HSE06 and twice with dielectric-dependent PBE0, 6 runs (97 atoms): 247 to 497 s each on 16 vCPUs (AMD EPYC, Intel Xeon)."]}